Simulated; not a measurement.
{"formula": "Ga3AlAs4", "space_group": "P-43m", "property": "a dopant's or impurity's charge states, levels and formation energy", "of": {"defect": "W on Ga's site"}, "series": ["Guests on Ga's site in Ga3AlAs4 (P-43m)", "W on Ga's site in different crystals"], "results": {"r²SCAN": {"method": {"name": "r²SCAN supercell at one k-point, searched from several starting structures in PBEsol, corrected for its size, and set against HSE06's band edges, with the energies of the states that are stable or nearly so from a larger supercell of 96 atoms at four k-points", "program": "VASP 6.6.1 for the supercells and the alignment of the band edges, and our DFT code for the host's permittivities, gap in HSE06 and competing phases, with our own scripts for the search, the relaxations and the size correction", "known_error": "As it's run here, against 33 measured levels of 4d and 5d metals on a site (21 in Si or Ge), this method was 0.18 eV off on average, or 14% of the gap (35% at worst), and mostly too high, where guessing mid-gap is 26% off. Any that it didn't find in the gap (5) count as at its edge. That passed our mark. The tests of the method as it's run here weren't blind: the calculation, and our rules for which values count, were refined after results on those cases had been seen, though nothing was fitted to them. Formation energies were checked only for 8 interstitial 3d metals in Si, and were 0.43 eV (16%) from measured ones on average, and mostly too low.", "formation_energies": "They are VASP's, all lowered by 0.06 eV, which is our DFT code's difference from it on single points at a charge of +1, each with its own elements. That is because VASP's PAW files here are lighter."}, "values": {"host_band_gap_in_HSE06_eV": 1.67, "stable_charges": [1, 0, -1], "transition_levels": [{"charges": "+1/0", "above_valence_band_eV": 0.98, "below_conduction_band_eV": 0.69}, {"charges": "0/-1", "above_valence_band_eV": 1.51, "below_conduction_band_eV": 0.16}], "formation_energy_with_fermi_level_at_valence_band_top_eV": {"+2": 2.17, "+1": 1.89, "0": 2.87, "-1": 4.38, "-2": 6.57}, "growth_for_these_energies": {"favours_the_defect": "most", "chemical_potentials_from_elements_at_0_K_eV": {"W": 0.0, "Ga": -0.75}, "in_equilibrium_with": ["elemental W", "solid W₂As₃ from the Materials Project", "solid GaAs from the Materials Project"]}, "unpaired_electrons": {"+1": 2, "0": null, "-1": 0}, "capture_of_a_carrier": {"check_of_the_relaxation_energy": {"method": "r²SCAN in VASP, on its own structures, corrected for each cell's size", "in_the_first_supercell_at_one_k_point_eV": 0.06, "in_96_atoms_with_four_k_points_eV": 0.07}, "charge_before": 0, "captures": "hole", "zero_phonon_line_eV": 0.98, "relaxation_energy_eV": 0.06, "mean_phonon_energy_meV": null, "huang_rhys_factor": null, "classical_barrier_to_nonradiative_capture_eV": null, "emission_peak_if_radiative_eV": 0.92, "emission_width_at_300_K_eV": 0.13}}, "bader_charges": {"method": "Bader's partition of r²SCAN's density in our DFT code, on VASP's structures and spins, in units of e. They are usually much smaller than formal charges.", "by_the_cell's_charge": {"+1": {"guest": 1.01, "atom_that_it_replaces": 0.77, "nearest_neighbours": [{"element": "As", "count": 4, "mean_charge": -1.07, "in_the_perfect_crystal": -1.1}]}, "0": {"guest": 0.88, "atom_that_it_replaces": 0.77, "nearest_neighbours": [{"element": "As", "count": 4, "mean_charge": -1.09, "in_the_perfect_crystal": -1.1}]}, "−1": {"guest": 0.74, "atom_that_it_replaces": 0.77, "nearest_neighbours": [{"element": "As", "count": 4, "mean_charge": -1.11, "in_the_perfect_crystal": -1.1}]}}}, "second_code": {"method": "Our DFT code repeated the stable states in r²SCAN as single points on VASP's structures and spins, with its own PAW files and its own energies of the elements. It then searched each for a lower electronic state, with the spin free and the atoms held. The structures, the band edges, any change in a larger supercell and any hydrogen-like estimate are taken from the first calculation, so those aren't checked.", "levels_above_valence_band": {"(+1/0)": {"VASP_eV": 0.98, "dft_eV": 1.0, "difference_as_percent_of_the_gap": 1.3}, "(0/−1)": {"VASP_eV": 1.51, "dft_eV": 1.53, "difference_as_percent_of_the_gap": 1.3}}, "formation_energy_from_the_elements_in_mid_gap": {"VASP_eV": 3.53, "dft_eV": 3.47, "difference_as_percent": -1.8}, "search_by_charge": {"+1": "It found no state more than 0.05 eV lower.", "0": "It found no state more than 0.05 eV lower.", "−1": "It found no state more than 0.05 eV lower."}}, "g0w0": {"method": "Our DFT code ran G₀W₀ from r²SCAN, without spin–orbit coupling, on the host's own cell, with a k-mesh of 3×3×3, and on the defect's closed shells, with the supercell's 48 sites and one k-point. A closed shell's quasiparticle gives the level with the atoms held, and our own code corrects that for the cell's size, taking its charge as a point. VASP's energy of the relaxation that follows is added where an electron leaves, and subtracted where one arrives. A level that takes several electrons at once is the mean of its steps. These levels weren't converged in the cell's size or checked against measurements, and a d or f level can depend strongly on the functional from which G₀W₀ starts.", "host's_gap_eV": 1.77, "levels": {"(0/−1)": {"r²SCAN's_level_as_percent_of_HSE06's_gap": 90, "G₀W₀'s_level_above_its_valence_band_eV": 1.65, "as_percent_of_its_gap": 93, "steps": [{"from_charge": -1, "to_charge": 0, "G₀W₀'s_level_with_the_atoms_held_eV": 1.63, "r²SCAN's_relaxation_energy_eV": 0.05, "change_in_a_larger_supercell_eV": -0.03}]}}}}, "HSE06": {"method": {"name": "HSE06 supercell at one k-point, with the atoms relaxed from where r²SCAN left them after a search in PBEsol, and corrected for its size, with r²SCAN's changes of energy in a larger supercell of 96 atoms at four k-points", "program": "Our DFT code, after the semilocal runs in VASP 6.6.1, with our own scripts for the search, the relaxations and the size correction", "known_error": "As it's run here, against 33 measured levels of 4d and 5d metals on a site (21 in Si or Ge), this method was 0.12 eV off on average, or 10% of the gap (32% at worst), and mostly too high, where guessing mid-gap is 26% off. Any that it didn't find in the gap (6) count as at its edge. That passed our mark. The tests of the method as it's run here weren't blind: the calculation, and our rules for which values count, were refined after results on those cases had been seen, though nothing was fitted to them."}, "values": {"host_band_gap_eV": 1.67, "stable_charges": [1, 0, -1], "transition_levels": [{"charges": "+1/0", "above_valence_band_eV": 0.98, "below_conduction_band_eV": 0.69}, {"charges": "0/-1", "above_valence_band_eV": 1.58, "below_conduction_band_eV": 0.1}], "capture_of_a_carrier": {"check_of_the_relaxation_energy": {"method": "r²SCAN in VASP, on its own structures, corrected for each cell's size", "in_the_first_supercell_at_one_k_point_eV": 0.06, "in_96_atoms_with_four_k_points_eV": 0.07}, "charge_before": 0, "captures": "hole", "zero_phonon_line_eV": 0.98, "relaxation_energy_eV": 0.09, "mean_phonon_energy_meV": null, "huang_rhys_factor": null, "classical_barrier_to_nonradiative_capture_eV": null, "emission_peak_if_radiative_eV": 0.9, "emission_width_at_300_K_eV": 0.16}}}, "DD-RSH-CAM": {"method": {"name": "DD-RSH-CAM supercell at one k-point, with the atoms relaxed from where r²SCAN left them after a search in PBEsol, and corrected for its size, with r²SCAN's changes of energy in a larger supercell of 96 atoms at four k-points", "program": "Our DFT code, after the semilocal runs in VASP 6.6.1, with our own scripts for the search, the relaxations and the size correction", "known_error": "As it's run here, against 31 measured levels of 4d and 5d metals on a site (21 in Si or Ge), this method was 0.17 eV off on average, or 13% of the gap (32% at worst), and mostly too high, where guessing mid-gap is 25% off. Any that it didn't find in the gap (6) count as at its edge. That passed our mark. It gave no value for 2 more. The tests of the method as it's run here weren't blind: the calculation, and our rules for which values count, were refined after results on those cases had been seen, though nothing was fitted to them."}, "values": {"host_band_gap_eV": 1.89, "stable_charges": [1, 0, -1], "transition_levels": [{"charges": "+1/0", "above_valence_band_eV": 1.06, "below_conduction_band_eV": 0.83}, {"charges": "0/-1", "above_valence_band_eV": 1.6, "below_conduction_band_eV": 0.29}], "capture_of_a_carrier": {"check_of_the_relaxation_energy": {"method": "r²SCAN in VASP, on its own structures, corrected for each cell's size", "in_the_first_supercell_at_one_k_point_eV": 0.06, "in_96_atoms_with_four_k_points_eV": 0.07}, "charge_before": 0, "captures": "hole", "zero_phonon_line_eV": 1.06, "relaxation_energy_eV": 0.09, "mean_phonon_energy_meV": null, "huang_rhys_factor": null, "classical_barrier_to_nonradiative_capture_eV": null, "emission_peak_if_radiative_eV": 0.97, "emission_width_at_300_K_eV": 0.16}}}}, "formation_energy_from_the_elements_in_mid_gap": {"about": "The guest comes from its element at 0 K, and any atom that it replaces returns to its own, so no compound limits their chemical potentials. The Fermi level is in the middle of HSE06's gap, and each method has its own lowest charge there. The elements have r²SCAN's structures and magnetic orders in each method, but for weak moments and moves worth under 0.05 eV, and any change that r²SCAN found in a larger supercell is added in each. Unless it's noted otherwise, the r²SCAN and rev-vdW-DF2 values are VASP's, shifted by our DFT code's difference from it on single points in r²SCAN. The HSE06 value comes from the same code and supercells as its levels, with no dispersion forces. The rev-vdW-DF2 value comes from single points in VASP on r²SCAN's structures and spins, at each charge within 0.5 eV of the lowest in r²SCAN. HSE06's and rev-vdW-DF2's formation energies haven't been checked against measurements. HSE06's value rests on elemental W, and a hybrid is poorly suited to a metal with partly filled d bands.", "r²SCAN": {"program": "VASP, shifted towards our DFT code", "charge": 1, "energy_eV": 3.47}, "HSE06": {"program": "our DFT code", "charge": 1, "energy_eV": 3.64, "by_charge_with_fermi_level_at_valence_band_top_eV": {"+1": 2.8, "0": 3.78, "−1": 5.36}}, "rev-vdW-DF2": {"program": "VASP, shifted towards our DFT code", "charge": 1, "energy_eV": 3.66}, "agreement": {"on_the_sign": "they agree", "spread_eV": 0.19, "spread_as_percent_of_the_mean_size": 5}}, "explaining_quantities": {"about": "These are for the first supercell, and the charges that came out stable, except those whose energy is only an estimate. Each functional relaxes from the last one's structure, and stops once it's predicted to gain under 8 meV more (16 in r²SCAN, after its first step), so distances may be a few hundredths of an Å off its own minimum, or still the last one's. One k-point can split bonds that should be equal, by as much as 6% for a soft centre in a narrow gap, and so a splitting of that size doesn't show a real distortion. A guest's move off its site may be false too. Orbitals are Kohn–Sham ones at the supercell's one k-point, which misses the band edges, and count from that functional's own valence-band top with no correction for the cell's charge, so they aren't transition levels. The nearest atoms needn't all be bonded.", "host_band_edges_on_r²SCAN's_structure_with_the_mean_potentials_aligned": {"r²SCAN": {"valence_band_top_eV": 0.0, "conduction_band_bottom_eV": 1.28}, "HSE06": {"valence_band_top_eV": -0.18, "conduction_band_bottom_eV": 1.49}}, "host_static_permittivity_in_r²SCAN_principal_values": [12.6, 12.6, 12.6], "r²SCAN": {"moments_and_shares": "within VASP's atomic spheres", "nearest_atoms_of_the_replaced_atom_Å": {"As": [2.46, 2.46, 2.46, 2.46]}, "by_charge": {"+1": {"nearest_atoms_Å": {"As": [2.47, 2.47, 2.47, 2.47]}, "guest_off_its_site_Å": 0.01, "largest_move_of_a_host_atom_Å": 0.06, "the_cell's_moment_μB": 2, "moment_on_the_guest_μB": 1.6, "highest_filled_orbital": {"eV": -0.28, "percent_on_the_guest": 56}, "lowest_empty_orbital": {"eV": 1.08, "percent_on_the_guest": 68}}, "0": {"is_settled": false, "nearest_atoms_Å": {"As": [2.46, 2.46, 2.46, 2.47]}, "guest_off_its_site_Å": 0.01, "largest_move_of_a_host_atom_Å": 0.03, "the_cell's_moment_μB": 1, "moment_on_the_guest_μB": 0.82, "highest_filled_orbital": {"eV": 0.86, "percent_on_the_guest": 68}, "lowest_empty_orbital": {"eV": 1.38, "percent_on_the_guest": 70}}, "-1": {"nearest_atoms_Å": {"As": [2.44, 2.44, 2.45, 2.45]}, "guest_off_its_site_Å": 0.0, "largest_move_of_a_host_atom_Å": 0.03, "the_cell's_moment_μB": 0, "highest_filled_orbital": {"eV": 1.14, "percent_on_the_guest": 73}, "lowest_empty_orbital": {"eV": 1.81, "percent_on_the_guest": 38}}}}, "HSE06": {"moments_and_shares": "Hirshfeld's and Voronoi's, in our DFT code", "nearest_atoms_of_the_replaced_atom_Å": {"As": [2.46, 2.46, 2.46, 2.46]}, "by_charge": {"+1": {"no_atom_moved_in_this_functional": true, "nearest_atoms_Å": {"As": [2.47, 2.47, 2.47, 2.47]}, "guest_off_its_site_Å": 0.01, "largest_move_of_a_host_atom_Å": 0.06, "the_cell's_moment_μB": 2, "moment_on_the_guest_μB": 1.58, "highest_filled_orbital": {"eV": -0.4, "percent_on_the_guest": 32}, "lowest_empty_orbital": {"eV": 1.52, "percent_on_the_guest": 36}}, "0": {"nearest_atoms_Å": {"As": [2.45, 2.45, 2.46, 2.46]}, "guest_off_its_site_Å": 0.01, "largest_move_of_a_host_atom_Å": 0.02, "the_cell's_moment_μB": 1, "moment_on_the_guest_μB": 0.79, "highest_filled_orbital": {"eV": 0.71, "percent_on_the_guest": 51}, "lowest_empty_orbital": {"eV": 1.88, "percent_on_the_guest": 42}}, "-1": {"nearest_atoms_Å": {"As": [2.44, 2.44, 2.44, 2.44]}, "guest_off_its_site_Å": 0.02, "largest_move_of_a_host_atom_Å": 0.03, "the_cell's_moment_μB": 0, "highest_filled_orbital": {"eV": 1.06, "percent_on_the_guest": 53}, "lowest_empty_orbital": {"eV": 2.2, "percent_on_the_guest": 19}}}}, "DD-RSH-CAM": {"moments_and_shares": "Hirshfeld's and Voronoi's, in our DFT code", "nearest_atoms_of_the_replaced_atom_Å": {"As": [2.46, 2.46, 2.46, 2.46]}, "by_charge": {"+1": {"nearest_atoms_Å": {"As": [2.46, 2.46, 2.46, 2.46]}, "guest_off_its_site_Å": 0.01, "largest_move_of_a_host_atom_Å": 0.04, "the_cell's_moment_μB": 2, "moment_on_the_guest_μB": 1.6, "highest_filled_orbital": {"eV": -0.46, "percent_on_the_guest": 26}, "lowest_empty_orbital": {"eV": 1.58, "percent_on_the_guest": 34}}, "0": {"nearest_atoms_Å": {"As": [2.44, 2.45, 2.45, 2.45]}, "guest_off_its_site_Å": 0.01, "largest_move_of_a_host_atom_Å": 0.02, "the_cell's_moment_μB": 1, "moment_on_the_guest_μB": 0.81, "highest_filled_orbital": {"eV": 0.72, "percent_on_the_guest": 50}, "lowest_empty_orbital": {"eV": 1.94, "percent_on_the_guest": 41}}, "-1": {"nearest_atoms_Å": {"As": [2.43, 2.43, 2.43, 2.44]}, "guest_off_its_site_Å": 0.02, "largest_move_of_a_host_atom_Å": 0.04, "the_cell's_moment_μB": 0, "highest_filled_orbital": {"eV": 1.0, "percent_on_the_guest": 53}, "lowest_empty_orbital": {"eV": 2.26, "percent_on_the_guest": 17}}}}}, "structure": {"host": {"relaxed_in": "r²SCAN", "relaxed_by": "our DFT code", "cell": {"a": 5.671}, "sites": [["Ga", "3c", 0, 0.5, 0.5], ["Al", "1a", 0, 0, 0], ["As", "4e", 0.2498, 0.2498, 0.2498]], "starting_structure": "an ordered model of a disordered alloy, made by putting other elements into a structure from the Materials Project or the Crystallography Open Database and relaxing it with the learned potential PET-OMat"}, "defect_in_r²SCAN": {"supercell_vectors_Å": [[-5.671, -5.671, 5.671], [-5.671, 5.671, 5.671], [-5.671, 0.0, -11.342]], "the_16_nearest_atoms_from_the_guest_by_charge_Å": {"+1": [["As", 1.43, 1.42, 1.43], ["As", -1.43, 1.42, -1.44], ["As", 1.43, -1.43, -1.42], ["As", -1.43, -1.44, 1.42], ["Al", 0.04, -2.85, 2.84], ["Al", -0.03, -2.85, -2.85], ["Al", -0.01, 2.85, 2.85], ["Ga", -2.85, 0.02, 2.86], ["Al", 0.02, 2.85, -2.86], ["Ga", -2.86, 2.85, 0.02], ["Ga", -2.85, -2.87, -0.04], ["Ga", 2.87, 2.85, -0.03], ["Ga", 2.86, 0.02, -2.86], ["Ga", 2.86, -2.86, 0.03], ["Ga", 2.87, -0.04, 2.86], ["Ga", -2.86, -0.04, -2.87]], "0, not settled": [["As", 1.42, 1.42, 1.41], ["As", -1.42, 1.42, -1.42], ["As", 1.42, -1.43, -1.42], ["As", -1.42, -1.43, 1.42], ["Al", -0.01, 2.84, 2.84], ["Al", 0.01, 2.84, -2.84], ["Al", 0.02, -2.85, 2.84], ["Al", -0.02, -2.85, -2.85], ["Ga", 2.86, -0.01, 2.84], ["Ga", -2.85, 0.01, 2.85], ["Ga", 2.85, 0.0, -2.85], ["Ga", -2.85, -0.01, -2.85], ["Ga", -2.84, -2.86, 0.01], ["Ga", 2.86, 2.85, -0.01], ["Ga", 2.86, -2.85, -0.01], ["Ga", -2.85, 2.85, 0.0]], "-1": [["As", 1.4, 1.41, 1.41], ["As", -1.41, 1.41, -1.41], ["As", 1.41, -1.41, -1.41], ["As", -1.41, -1.41, 1.42], ["Al", 0.0, -2.84, -2.83], ["Al", 0.0, 2.84, -2.83], ["Ga", 2.84, 2.84, 0.01], ["Ga", -2.84, 0.02, -2.84], ["Ga", -2.84, 2.84, -0.01], ["Ga", 2.85, 0.0, -2.83], ["Ga", 2.84, 0.01, 2.84], ["Al", 0.01, 2.85, 2.84], ["Al", 0.0, -2.84, 2.84], ["Ga", -2.84, -2.84, 0.03], ["Ga", 2.85, -2.84, -0.02], ["Ga", -2.85, 0.0, 2.84]]}}}, "notes": {"on all the methods": ["Charges from +3 to −3 were calculated, in a supercell of 48 atoms whose images lie 9.8 Å apart. There, at one mean-value k-point, away from Γ, VASP relaxed 44 defect structures with PBEsol, and then, with r²SCAN, the best at each charge that the defect held. A relaxation stops, often at its first step in the second functional, once it is predicted to gain under 4 meV more in the first or 8 meV in the second (16 after its first step), and that gain is counted. One that runs out of steps may have up to 50 meV left. The size correction (after Kumagai and Oba) uses a static permittivity of 12.6. Of the structures in PBEsol, 16 began from random distortions, at charges of +2, +1, 0 and −1. Where PBEsol left other forms near the best there, the lowest few were relaxed in r²SCAN too. That stage found no clearly lower state that is counted.", "Only the nearest neighbours are listed, so longer bonds may be left out.", "Every value leaves out spin–orbit coupling, which in r²SCAN narrows the host's gap by 0.10 eV (8%). It is strong in the 5d shell of W, so any level or spin that involves that shell is less sure.", "The host was relaxed with its symmetry kept. On a coarser k-mesh that both codes took, VASP's gap with the supercell's PAW files differs from our DFT code's in HSE06 by −0.017 eV (−1.0%), and in DD-RSH-CAM by −0.084 eV (−4.5%). The conduction-band bottom is set by our DFT code's gap, so depths below it from VASP's cells would change by as much against VASP's own.", "DD-RSH-CAM's share of exact exchange comes from the electronic permittivity in r²SCAN, and wasn't made self-consistent. Fitted to the screening in the random-phase approximation on r²SCAN's bands, its inverse range is 1.20 Å⁻¹.", "The search can still miss a lower structure. In 91 settled defects of a random sample, twelve further random starting structures at each charge that they held lowered the least energy at some Fermi level by over 0.1 eV in 11, in r²SCAN's first supercell. The median of those falls was 0.4 eV (17% of the gap), and the largest 1.9 eV. Counting unstable charges too, 27 of 424 states fell by over 0.1 eV. This record's values include no such further random structures.", "To scale any error here, 0.1 eV is 6% of this crystal's gap in HSE06. The tests and other runs of ours that the methods' notes cite mostly used earlier builds of the programs."], "on r²SCAN": ["Aligned by the mean electrostatic potential, HSE06's valence-band top lies 0.18 eV below r²SCAN's, and its conduction-band bottom 0.21 eV above r²SCAN's, whose gap is 1.28 eV with the supercell's settings. Unless it is said below, a deep level stays put while those edges move, so its depth changes by that edge's shift.", "With r²SCAN, VASP also relaxed the states that are stable or nearly so in a larger supercell, of 96 atoms whose images lie 13.9 Å apart, and corrected them likewise. That changed their energies by −0.20 eV at +1, −0.23 eV at 0 and −0.27 eV at −1. In that cell they and the perfect crystal were last relaxed with four k-points in place of one, which by itself changed their energies by up to 0.11 eV. One more state was run in that cell, but at a charge of +2, a carrier that was held in the first cell didn't stay localised there by our test, which can be too strict, so its energy is less sure. The results include those changes, while the structures and the relaxation that follows a capture are the first cell's. Any other charge takes the change of the nearest one that was repeated. Counting from the valence-band top, the first cell alone gave (+1/0) at 1.01 eV; (0/−1) at 1.54 eV. A still larger cell might move the formation energy by up to as much again, either way.", "At a charge of +1, with two unpaired electrons and 83% of the atoms' spin on one W, it has 4 As at 2.47 Å, where Ga had 4 As at 2.46 Å. At a charge of 0, with one unpaired electron and 85% of the atoms' spin on one W, it has 4 As at 2.46 Å, where Ga had 4 As at 2.46 Å. At a charge of −1, it has 4 As at 2.44 Å, where Ga had 4 As at 2.46 Å.", "These energies put the crystal 3 meV per atom above its competing phases of other formulas, which is within the functional's error, so it is taken as level with them, which narrows the chemical potentials' range or fixes them.", "At a charge of 0 the defect can capture a hole from the valence-band top, which frees 0.98 eV. The atoms then move, by 1.0 amu^½ Å in mass-weighted distance, and give 0.06 eV to phonons, so the emission peaks at 0.92 eV. Of that relaxation, 0.03 eV is the correction for the cell's size, mostly for the ions' polarisation beyond it. The motion and its forces are only those within the cell. They relax too little within the cell for the phonons' energy to be told from noise, but by a classical estimate the band is 0.13 eV wide at half its height at 300 K. As it came, that energy is 28 meV, for a Huang–Rhys factor of 2.2, which is only for information. The two states' parabolas cross 3.4 eV up, which is the classical barrier to capture without light. Any error in HSE06's gap passes into these energies. This isn't the light of a transition within W's own d or f shells, which wasn't calculated. With so little relaxation the barrier can't be told from noise either. In our tests of an earlier version of this method in GaN, emission peaks were 0.15 to 0.9 eV too low, or 4 to 26% of its gap.", "Where W has a partly filled d or f shell, its levels are less sure, since r²SCAN misplaces such a shell. The spin isn't settled, since in the first supercell, with three unpaired electrons the charge of 0 lies only about 0.12 eV higher than with one.", "These numbers aren't settled, and are only for information. With the Fermi level at the valence-band top, the formation energy came out at 9.48 eV at a charge of −3.", "At a charge of −2, where it isn't stable, the last carriers may be the band's own, which only so small a cell holds near the defect. The level (0/−1) lies inside r²SCAN's own conduction band, and would leave the gap if it moved with that edge to HSE06's.", "The chemical potentials rest on energies at 0 K in r²SCAN, by our DFT code, of the elements, the host and any competing phases, each relaxed within its symmetry and searched for lower magnetic states in small cells. Those phases were picked from lists of known and predicted crystals by earlier calculations and learned potentials' estimates, so one may have been missed. Unmeasured cells that seem to be only the host with a little of the guest weren't counted."], "on HSE06": ["Our DFT code then relaxed the perfect cell and nine of the defect's structures in HSE06, on the same lattice. The perfect cell's atoms hardly moved. The valence-band top and the gap of 1.67 eV are HSE06's by our DFT code for the crystal's own cell, whose atoms were relaxed likewise, but on a k-mesh and with its symmetry kept. That hardly changed the gap.", "At each structure's end our DFT code searched for a lower electronic state, with the net spin free. The atoms were held in that search, so it can miss a state that is lower only once they have moved. For the states that count it found none more than 0.03 eV lower.", "With r²SCAN, VASP also relaxed the states that are stable or nearly so in a larger supercell, of 96 atoms whose images lie 13.9 Å apart, and corrected them likewise. That changed their energies by −0.20 eV at +1, −0.23 eV at 0 and −0.27 eV at −1. In that cell they and the perfect crystal were last relaxed with four k-points in place of one, which by itself changed their energies by up to 0.11 eV. One more state was run in that cell, but at a charge of +2, a carrier that was held in the first cell didn't stay localised there by our test, which can be too strict, so its energy is less sure. HSE06 wasn't run in that cell, and its energies at those charges are given the same changes. Any other charge takes the change of the nearest one that was repeated.", "As the Fermi level rises through the gap, the defect's charge goes from +1 to 0, then −1. (+1/0) lies 0.98 eV above the valence-band top and 0.69 eV below the conduction-band bottom. (0/−1) lies 1.58 eV above the valence-band top and 0.10 eV below the conduction-band bottom.", "Counting from the valence-band top, the study from r²SCAN's energies, in the same gap, has (+1/0) at 0.98 eV; (0/−1) at 1.51 eV.", "At a charge of +1, with two unpaired electrons and 79% of the atoms' spin on one W, it has 4 As at 2.47 Å, where Ga had 4 As at 2.46 Å. At a charge of 0, with one unpaired electron and 78% of the atoms' spin on one W, it has 4 As at 2.45 Å, where Ga had 4 As at 2.46 Å. At a charge of −1, it has 4 As at 2.44 Å, where Ga had 4 As at 2.46 Å.", "The defect's own relaxation in HSE06 gained 0.01 eV at +3, 0.00 eV at +2, 0.00 eV at +1, 0.00 eV at 0, 0.00 eV at −1, 0.00 eV at −2 and 0.01 eV at −3.", "At a charge of 0 the defect can capture a hole from the valence-band top, which frees 0.98 eV. The atoms then move, by 1.1 amu^½ Å in mass-weighted distance, and give 0.09 eV to phonons, so the emission peaks at 0.90 eV. Of that relaxation, 0.04 eV is the correction for the cell's size, mostly for the ions' polarisation beyond it. The motion and its forces are only those within the cell. They relax too little within the cell for the phonons' energy to be told from noise, but by a classical estimate the band is 0.16 eV wide at half its height at 300 K. As it came, that energy is 28 meV, for a Huang–Rhys factor of 3.1, which is only for information. The two states' parabolas cross 2.3 eV up, which is the classical barrier to capture without light. Any error in HSE06's gap passes into these energies. This isn't the light of a transition within W's own d or f shells, which wasn't calculated. With so little relaxation the barrier can't be told from noise either. This hybrid's light, as it's calculated here, wasn't checked against measurement.", "Where W has a partly filled d or f shell, its levels are less sure, since its starting structures and spins come from semilocal functionals, and a hybrid too can misplace such a shell.", "The level (0/−1) lies so near the conduction-band bottom that the charge −1 may not be stable."], "on DD-RSH-CAM": ["Our DFT code then relaxed the perfect cell and ten of the defect's structures in DD-RSH-CAM, on the same lattice. The perfect cell's atoms moved by up to 0.01 Å, which gained 0.01 eV, and the defect's structures were given the same moves beforehand. The valence-band top and the gap of 1.89 eV are DD-RSH-CAM's by our DFT code for the crystal's own cell, whose atoms were relaxed likewise, but on a k-mesh and with its symmetry kept. That widened the gap by 0.01 eV. DD-RSH-CAM's share of exact exchange falls from 100% at short range to 9% at long range, which is the inverse of the crystal's electronic permittivity, and is half way between at 0.4 Å.", "At each structure's end our DFT code searched for a lower electronic state, with the net spin free. The atoms were held in that search, so it can miss a state that is lower only once they have moved. For the states that count it found none more than 0.03 eV lower.", "With r²SCAN, VASP also relaxed the states that are stable or nearly so in a larger supercell, of 96 atoms whose images lie 13.9 Å apart, and corrected them likewise. That changed their energies by −0.20 eV at +1, −0.23 eV at 0 and −0.27 eV at −1. In that cell they and the perfect crystal were last relaxed with four k-points in place of one, which by itself changed their energies by up to 0.11 eV. One more state was run in that cell, but at a charge of +2, a carrier that was held in the first cell didn't stay localised there by our test, which can be too strict, so its energy is less sure. DD-RSH-CAM wasn't run in that cell, and its energies at those charges are given the same changes. Any other charge takes the change of the nearest one that was repeated.", "As the Fermi level rises through the gap, the defect's charge goes from +1 to 0, then −1. (+1/0) lies 1.06 eV above the valence-band top and 0.83 eV below the conduction-band bottom. (0/−1) lies 1.60 eV above the valence-band top and 0.29 eV below the conduction-band bottom.", "Counting from the valence-band top, the study from r²SCAN's energies, in HSE06's gap of 1.7 eV, has (+1/0) at 0.98 eV; (0/−1) at 1.51 eV. That puts (+1/0) 0.69 eV and (0/−1) 0.16 eV below HSE06's conduction-band bottom.", "At a charge of +1, with two unpaired electrons and 80% of the atoms' spin on one W, it has 4 As at 2.46 Å, where Ga had 4 As at 2.46 Å. At a charge of 0, with one unpaired electron and 80% of the atoms' spin on one W, it has 4 As at 2.45 Å, where Ga had 4 As at 2.46 Å. At a charge of −1, it has 4 As at 2.43 Å, where Ga had 4 As at 2.46 Å.", "The defect's own relaxation in DD-RSH-CAM gained 0.01 eV at +3, 0.01 eV at +2, 0.00 eV at +1, 0.01 eV at 0, 0.01 eV at −1, 0.00 eV at −2 and 0.01 eV at −3.", "At a charge of 0 the defect can capture a hole from the valence-band top, which frees 1.06 eV. The atoms then move, by 1.0 amu^½ Å in mass-weighted distance, and give 0.09 eV to phonons, so the emission peaks at 0.97 eV. Of that relaxation, 0.03 eV is the correction for the cell's size, mostly for the ions' polarisation beyond it. The motion and its forces are only those within the cell. They relax too little within the cell for the phonons' energy to be told from noise, but by a classical estimate the band is 0.16 eV wide at half its height at 300 K. As it came, that energy is 28 meV, for a Huang–Rhys factor of 3.1, which is only for information. The two states' parabolas cross 2.7 eV up, which is the classical barrier to capture without light. Any error in DD-RSH-CAM's gap passes into these energies. This isn't the light of a transition within W's own d or f shells, which wasn't calculated. With so little relaxation the barrier can't be told from noise either. This hybrid's light, as it's calculated here, wasn't checked against measurement.", "Where W has a partly filled d or f shell, its levels are less sure, since its starting structures and spins come from semilocal functionals, and a hybrid too can misplace such a shell."]}, "run_times": ["HSE06 single point, with a search for lower states, in our DFT code, 2 runs (48 atoms): 146 to 204 s each on 8 vCPUs (AMD EPYC).", "HSE06 relaxation, with a search for lower states, in our DFT code, 10 runs (48 atoms): 74 to 1,597 s each on 8 vCPUs (AMD EPYC, Intel Xeon).", "HSE06 band edges of the host in our DFT code, 2 runs (8 atoms): 8 to 12 s each on 16 vCPUs (AMD EPYC).", "HSE06 relaxation of the host's own cell in our DFT code (8 atoms): 14 s on 8 vCPUs (AMD EPYC).", "DD-RSH-CAM single point, with a search for lower states, in our DFT code, 2 runs (48 atoms): 381 to 524 s each on 8 vCPUs (Intel Xeon).", "DD-RSH-CAM relaxation, with a search for lower states, in our DFT code, 11 runs (48 atoms): 177 to 1,982 s each on 8 vCPUs (AMD EPYC, Intel Xeon).", "DD-RSH-CAM band edges of the host in our DFT code, 2 runs (8 atoms): 10 to 13 s each on 16 vCPUs (AMD EPYC).", "DD-RSH-CAM relaxation of the host's own cell in our DFT code (8 atoms): 29 s on 8 vCPUs (Intel Xeon).", "HSE06 single point of a reference in our DFT code, 2 runs (1 to 4 atoms): 14 to 31 s each on 8 vCPUs (AMD EPYC).", "r²SCAN single point, with a search for lower states, in our DFT code, 4 runs (48 atoms): 27 to 178 s each on 8 vCPUs (AMD EPYC).", "r²SCAN single point of a reference in our DFT code, 2 runs (1 to 4 atoms): 4 s each on 8 vCPUs (AMD EPYC).", "G₀W₀ of the host in our DFT code (8 atoms): 9 s on 16 vCPUs (AMD EPYC).", "G₀W₀ of a doped supercell in our DFT code (48 atoms): 44 s on 16 vCPUs (AMD EPYC)."]}